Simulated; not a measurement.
{"formula": "Ba2BiTaS6", "space_group": "C2/m", "property": "effective masses", "method": {"name": "r²SCAN+rVV10 without spin–orbit coupling or phonons, as the bare bands' conductivity masses, averaged over each edge's carriers at 300 K", "program": "The DFT code and BoltzTraP2 26.3.1", "known_error": "Without spin–orbit coupling, masses in compounds of Tl, Pb, Bi, Po or At can be far off, and in our tests on two lead chalcogenides were about four times the measured ones or more."}, "notes": ["A carrier's mass is the harmonic mean over directions.", "The distance to the next band is the least at one k-point, among the states within 0.1 eV of the edge.", "Spin–orbit coupling on its heavy atoms can change the masses markedly.", "Coordinates of k are in the reciprocal axes of the conventional cell.", "The remaining notes are on the crystal's structure and ground state.", "Without spin–orbit coupling, the gap in r²SCAN+rVV10 of a compound of Pb, Bi or Po can be far wider than the real one, as it is in PbTe and Bi₂Te₃.", "With spin–orbit coupling a gap in r²SCAN+rVV10 is usually too narrow, so it needn't be nearer the real one than the gap without."], "values": {"electron_mass_mₑ": 0.24, "electron_masses_by_direction_mₑ": {"at 13° from the normal to the bc plane": 0.12, "along b": 0.41, "at 13° from c": 0.58}, "electron_density_of_states_mass_mₑ": 0.35, "effective_density_of_conduction_states_at_300_K_per_cm3": 5.1e+18, "conduction_bottom_at": "zone-boundary point k = (0, 0, 0.5)", "distance_to_the_next_conduction_band_eV": 0.25, "hole_mass_mₑ": 1.3, "hole_masses_by_direction_mₑ": {"at 22° from [101]": 1.1, "along b": 1.2, "at 12° from [10−1]": 1.8}, "hole_density_of_states_mass_mₑ": 4.3, "effective_density_of_valence_states_at_300_K_per_cm3": 2.2e+20, "valence_top_at": "near k = (0.36, 0.29, −0.09)", "distance_to_the_next_valence_band_eV": 0.16}, "structure": {"cell": {"a": 12.243, "b": 7.054, "c": 7.321, "beta": 125.02}, "sites": [["Ba", "4i", 0.2472, 0, 0.7376], ["Bi", "2a", 0, 0, 0], ["Ta", "2d", 0, 0.5, 0.5], ["S", "4i", 0.2672, 0, 0.1805], ["S", "8j", 0.0498, 0.2592, 0.3184]], "relaxed_in": "r²SCAN+rVV10", "starting_structure": "a calculated one from the Open Quantum Materials Database"}, "ground_state": {"method": "r²SCAN+rVV10", "program": "dft", "energy_above_hull_meV_per_atom": 82, "magnetic_order": "none"}, "run_times": {"this_property": ["r²SCAN+rVV10 single point with band energies, 6 runs (10 atoms, 48 k-points): from 7 s (bands at 57 k-points) to 20 s (bands at 320 k-points) on 16 vCPUs, summing to 70 s.", "r²SCAN+rVV10 single point with band energies (10 atoms, 48 k-points, bands at 1 k-point): 11 s on 4 vCPUs (AMD EPYC).", "BoltzTraP2, band interpolation and Boltzmann transport (10 atoms, 6 bands, 751 irreducible k-points): 26 s on 4 vCPUs (AMD EPYC).", "Together these used 21 vCPU-minutes."]}}